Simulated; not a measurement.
{"molecule": "Si(OMe)2", "what": "The cross section and rate for the ionisation of dimethoxosilicon by electrons, with its polarisability, in the gas", "formula": "C2H6O2Si", "ligands": {"OMe": "methoxo"}, "about": "Each species is calculated as one molecule in vacuum, in its lowest form found. Molecules are chosen to fill series, and some have never been made.", "series": ["The ions of M(OMe)2, in the gas", "The ions of Si(OMe)X, in the gas", "The ions of SiX2, in the gas", "The ions of SiHₙ(OMe)2, in the gas", "The ions of SiH₂₋ₙ(OMe)ₙ, in the gas", "The ions of SiMeₙ(OMe)2, in the gas", "The ions of SiMe₂₋ₙ(OMe)ₙ, in the gas", "The ions of SiEt₂₋ₙ(OMe)ₙ, in the gas", "The ions of SiF₂₋ₙ(OMe)ₙ, in the gas", "The ions of SiCl₂₋ₙ(OMe)ₙ, in the gas", "The ions of SiBr₂₋ₙ(OMe)ₙ, in the gas", "The ions of SiI₂₋ₙ(OMe)ₙ, in the gas", "The ions of Si(NH2)₂₋ₙ(OMe)ₙ, in the gas", "The ions of Si(NMe2)₂₋ₙ(OMe)ₙ, in the gas", "The ions of Si(OH)ₙ(OMe)2, in the gas", "The ions of Si(OH)₂₋ₙ(OMe)ₙ, in the gas", "The ions of Si(OMe)ₙ, in the gas", "The ions of Si(OMe)₂₋ₙ(OEt)ₙ, in the gas"], "method": {"structure": "The lowest form found of the neutral, a singlet, from starts that the learned potential OrbMol-v2 proposed. It was relaxed in ωB97X-D3(BJ), in PySCF.", "cross_section": "The binary-encounter-Bethe (BEB) model of Kim and Rudd (Phys. Rev. A 50, 3954), a formula with no fitted constant, on the binding and kinetic energies of Hartree–Fock orbitals from PySCF 2.15.1. Those are in def2-TZVP. The level with the largest share (94%) of the orbital that ωB97X-D3(BJ)'s ion lacks is moved to ωB97M-V's vertical ionisation energy, as is any that lies above that, and the others keep Hartree–Fock's energies, which are often too deep. The rates depend strongly on those levels, so they're rougher than the peak. It's the total over all the ions that a collision gives, but leaves out excitation followed by autoionisation. Orbitals of like energies are listed together. Atoms beyond Ne have that basis uncontracted, and SBKJC core potentials, after Huo and Kim (Chem. Phys. Lett. 319, 576). Ionisation from those cores is left out.", "on_G₀W₀'s_levels": "The same sum, on ωB97X-D3(BJ)'s orbitals in that basis, with their binding energies from PySCF's G₀W₀ (density-fitted, by analytic continuation), and with no level moved. Each estimates a band of the photoelectron spectrum, without spin–orbit coupling, though beyond about 20 eV a real band often breaks up into satellites. Levels that DFT puts deeper than 40 eV only keep DFT's energies, and are marked so. A level's make-up is Löwdin's, in the free atoms' orbitals.", "dipole_and_polarisability": "ωB97M-V without its VV10 term, in PySCF, with all electrons in x2c-TZVPPall and diffuse functions. The polarisability is the electronic part alone, from the dipole in small static fields."}, "checks_against_measurements": ["On 13 measured peak cross sections of main-group molecules (etchants, CO2 and halides of Si, Ga, Ge and Sn), BEB on Hartree–Fock's levels is off by a mean of 1.54 Å² (20.6%), and it misses the limits that were set beforehand (20% in values, 50% in their differences, and 85% of those with the right sign). Its mean signed error is -9.8%, and its largest is 3.71 Å². Its differences between related molecules are 38% off, and 10 of the 11 that are clearly not zero have the right sign. On those 13, BEB on G₀W₀'s levels is off by 22.7%, and misses the limits too. On 7 more (alcohols, oxides of nitrogen and C2H2), which are too few to judge, the two are off by 12.5% and 20.6%, or 16.1% and 19.5% with a rough value for SiMe4.", "The rates, and the cross sections away from the peak, aren't checked.", "On 240 measured photoelectron bands up to 20 eV, of 50 small closed-shell molecules with no metal (matched in order), G₀W₀ is off by a mean of 0.24 eV (1.6%) and at most 1.0 eV, which passes the limit of 3% that was set beforehand. On 58 measured first bands of closed shells, many with heavy atoms, G₀W₀ is off by a mean of 0.15 eV (1.3%) and at most 0.5 eV, which passes the limit of 3% that was set beforehand. Radicals' aren't checked.", "On 16 measured polarisabilities (of hydrides, halides, three metallocenes and OsO4), ωB97M-V is off by a mean of 0.31 Å³ (3.6%), which passes the limit of 6% that was set beforehand, as do its trends. It had no case like this one, so this counts as unchecked."], "vertical_ionisation_energy_eV": {"ωB97M-V": 9.24, "PBE0-D3(BJ)": 9.05, "r²SCAN-D4": 8.9, "B2GP-PLYP-D3(BJ)": 9.09, "CCSD(T)": 9.25}, "Hartree–Fock_orbitals_[binding_eV,kinetic_eV,electrons]": [[9.4, 22.0, 2, "moved to the ionisation energy"], [12.3, 53.0, 2], [12.9, 49.6, 2], [13.1, 44.2, 2], [13.7, 46.1, 2], [16.2, 41.7, 2], [16.9, 34.5, 2], [17.2, 43.7, 2], [17.3, 35.0, 2], [18.0, 41.1, 2], [19.4, 41.4, 2], [25.4, 41.3, 4], [36.8, 69.3, 4], [306.9, 436.0, 4], [559.3, 794.4, 4]], "BEB_cross_section_Å²": {"10 eV": 0.15, "12 eV": 0.553, "15 eV": 1.52, "20 eV": 3.65, "30 eV": 7.25, "50 eV": 10.4, "70 eV": 11.2, "100 eV": 11.1, "200 eV": 9.03, "500 eV": 5.4, "1000 eV": 3.3}, "its_peak": {"eV": 80, "Å²": 11.3}, "BEB_rate_coefficient_for_Maxwellian_electrons_m³_per_s": {"kT = 2 eV": {"value": 2.9e-16, "with_the_methods'_highest_and_lowest_ionisation_energies": [2.9e-16, 3.5e-16]}, "kT = 3 eV": {"value": 2.2e-15, "with_the_methods'_highest_and_lowest_ionisation_energies": [2.2e-15, 2.5e-15]}, "kT = 5 eV": {"value": 1.4e-14, "with_the_methods'_highest_and_lowest_ionisation_energies": [1.4e-14, 1.5e-14]}, "kT = 10 eV": {"value": 7.3e-14, "with_the_methods'_highest_and_lowest_ionisation_energies": [7.3e-14, 7.6e-14]}}, "on_G₀W₀'s_levels": {"G₀W₀_levels_[binding_eV,kinetic_eV,electrons,make-up]": [[9.3, 27.3, 2, "44% Si 3s, 29% Si 3p"], [11.0, 56.4, 2, "74% O 2p"], [11.7, 53.3, 2, "62% O 2p"], [12.0, 45.0, 2, "53% O 2p"], [12.5, 48.0, 2, "49% O 2p"], [15.1, 39.5, 2, "45% C 2p, 27% O 2p"], [15.8, 33.3, 4, "46% C 2p, 26% O 2p"], [16.0, 41.2, 2, "42% O 2p, 33% C 2p"], [16.5, 42.0, 2, "44% O 2p, 32% C 2p"], [17.8, 41.0, 2, "43% O 2p, 23% C 2p"], [22.7, 43.0, 4, "37% C 2s, 30% H 1s"], [31.2, 69.4, 4, "66% O 2s"], [280.8, 435.6, 4, "99% C 1s", "DFT's"], [523.0, 793.8, 4, "100% O 1s", "DFT's"]], "BEB_cross_section_Å²": {"10 eV": 0.114, "12 eV": 0.551, "15 eV": 1.8, "20 eV": 4.41, "30 eV": 8.39, "50 eV": 11.8, "70 eV": 12.6, "100 eV": 12.4, "200 eV": 10.0, "500 eV": 5.95, "1000 eV": 3.62}, "its_peak": {"eV": 78, "Å²": 12.7}, "BEB_rate_coefficient_for_Maxwellian_electrons_m³_per_s": {"kT = 2 eV": 3.2e-16, "kT = 3 eV": 2.5e-15, "kT = 5 eV": 1.6e-14, "kT = 10 eV": 8.5e-14}, "agreement": "Its first level, at 9.33 eV, is 1% above ωB97M-V's vertical ionisation energy. Its peak is 12% above that on Hartree–Fock's levels, and its rate at kT = 3 eV is 15% above theirs."}, "in_ωB97M-V": {"dipole_moment_D": 1.7, "mean_polarisability_Å³": 9.55}, "atoms_in_ωB97X-D3(BJ)_Å": "Si 0.000 0.000 0.000; C -1.261 -0.130 2.481; O -1.236 0.040 1.070; H -0.258 -0.303 2.876; H -1.684 0.768 2.936; H -1.900 -0.983 2.722; C 2.617 -0.436 0.516; O 1.289 -0.304 0.999; H 3.249 0.321 0.987; H 2.998 -1.427 0.775; H 2.670 -0.311 -0.572", "run_times": ["ωB97X-D3(BJ) relaxations of a neutral species, with its vibrations, and its single points in four functionals and with spin–orbit coupling, and its ions at that structure, its Hartree–Fock orbitals and its dipole in small fields, in PySCF (11 atoms): 525 s on 4 vCPUs (AMD EPYC).", "a repeat of a neutral's Hartree–Fock orbitals, in PySCF (11 atoms): 8 s on 16 vCPUs (AMD EPYC).", "ωB97X-D3(BJ) single points of a neutral and its cation, with the neutral's Hartree–Fock orbitals and G0W0 levels, in PySCF (11 atoms): 55 s on 4 vCPUs (AMD EPYC)."]}